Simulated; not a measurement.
{"formula": "Nb3Ir2Pt", "space_group": "P4/mmm", "property": "relaxed structure and formation energy", "method": {"name": "r²SCAN", "program": "dft", "known_error": "On alloys and other crystals with few anions or none in our tests, it missed measured formation enthalpies by 0.05 eV per atom and volumes by 1.5% on average. Its competing phases and elements may have used any of our builds. Put on one zero, their energies agreed within 0.13 meV per atom in nine of ten, but about one magnetic run in fifty ended in another state."}, "notes": ["A learned potential took the relaxation's first steps, and DFT finished it. No distortion of lower symmetry was looked for, except any that an order of spins or orbitals brings, so the crystal may be unstable against one.", "The values with spin–orbit coupling rest on a further run, with no atom moved. All the others leave it out.", "The hull is built from a list of measured and predicted phases of these elements, in the same method. Most of those were relaxed by a learned potential and then loosely by DFT, which in a few left the potential's cell as it was.", "In our tests the cohesive energies of 22 transition metals missed by 0.4 eV per atom on average, and a compound carries its elements' errors in proportion.", "The states at the Fermi level are averaged over about 0.1 eV.", "A label such as Nb1 counts that element's sites, in the structure's order.", "The formation energy is relative to bcc Nb, fcc Ir and fcc Pt.", "Our list of phases has no other structure of this formula, so none was compared."], "values": {"formation_energy_eV_per_atom": -0.634, "energy_above_hull_meV_per_atom": 0, "cohesive_energy_eV_per_atom": 7.17, "band_gap_eV": 0.0, "states_at_fermi_level_per_eV_per_atom": 0.79, "unenhanced_sommerfeld_coefficient_mJ_per_K2_per_mol_of_atoms": 1.87, "density_g_per_cm3": 14.88, "volume_Å3_per_atom": 15.96, "magnetic_order": "none", "formation_energy_with_spin_orbit_eV_per_atom": -0.629, "band_gap_with_spin_orbit_eV": 0.0, "states_at_fermi_level_with_spin_orbit_per_eV_per_atom": 0.78, "dimensions_of_bonding": 3, "is_polar": false, "nearest_neighbours_Å": {"Nb–Ir": 2.77, "Pt–Pt": 2.84}, "neighbours": {"Nb1": "8 Ir at 2.81 Å and 4 Nb at 2.84 Å [cuboctahedron]", "Nb2": "4 Ir at 2.77 Å, 4 Nb at 2.84 Å and 4 Pt at 2.87 Å [cuboctahedron]", "Ir": "8 Nb (4 at 2.77 and 4 at 2.81 Å) and 4 Ir at 2.84 Å [cuboctahedron]", "Pt": "4 Pt at 2.84 Å and 8 Nb at 2.87 Å [cuboctahedron]"}, "shortest_distances_of_other_pairs_Å": {"Ir–Pt": 3.96}, "lowest_mixture_of_other_formulas": [{"formula": "NbIr", "space_group": "Cmcm", "share_of_atoms": 0.667, "formation_energy_eV_per_atom": -0.59}, {"formula": "NbPt", "space_group": "P4/mmm", "share_of_atoms": 0.333, "formation_energy_eV_per_atom": -0.71, "structure_is_by_analogy": true}], "energy_above_that_mixture_meV_per_atom": -4}, "structure": {"cell": {"a": 2.841, "c": 11.862}, "sites": [["Nb", "1a", 0, 0, 0], ["Nb", "2g", 0, 0, 0.3268], ["Ir", "2h", 0.5, 0.5, 0.1659], ["Pt", "1d", 0.5, 0.5, 0.5]], "relaxed_in": "r²SCAN", "before_relaxation": {"source": "a calculated one from the Alexandria database", "space_group": "P4/mmm", "cell": {"a": 2.863, "c": 11.91}, "sites": [["Nb", "1a", 0, 0, 0], ["Nb", "2g", 0, 0, 0.3272], ["Ir", "2h", 0.5, 0.5, 0.1663], ["Pt", "1d", 0.5, 0.5, 0.5]]}}, "notes_on_the_results": {"notes": ["No lower state came from starting with parallel or opposed spins."]}, "run_times": {"relaxation_and_ground_state": ["The learned potential PET-MAD, first guess at the structure, which DFT may not use (6 atoms): 11 s on 4 vCPUs (AMD EPYC).", "r²SCAN single point, 22 runs: from 7 s (6 atoms, 324 k-points, light settings) to 26 s (12 atoms, 200 k-points, spin-polarised, light settings) on 4 vCPUs (AMD EPYC), summing to 4.6 min.", "r²SCAN relaxation (6 atoms, 392 k-points, 5 steps): 14 s on 4 vCPUs (AMD EPYC).", "r²SCAN relaxation (6 atoms, 864 k-points, 4 steps): 9 s on 16 vCPUs (AMD EPYC).", "r²SCAN single point with band energies (6 atoms, 484 k-points, bands at 207 k-points): 15 s on 4 vCPUs (AMD EPYC).", "r²SCAN single point with density of states (6 atoms, 200 k-points, 1,600-point k-mesh for the density of states): 14 s on 4 vCPUs (AMD EPYC).", "r²SCAN+SOC single point with density of states (6 atoms, 200 k-points, 1,600-point k-mesh for the density of states): 13 s on 16 vCPUs (AMD EPYC).", "Together these used 28 vCPU-minutes."]}}